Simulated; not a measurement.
{"material": "amorphous In₉₅Zr₅ oxide", "family": "amorphous oxide semiconductors", "design": {"base": "In", "second": "Zr", "second_percent": 5, "third": null, "third_percent": 0, "fourth": null, "fourth_percent": 0}, "nominal_atomic_percent": {"In": 37.62, "O": 60.4, "Zr": 1.98}, "method": "The learned potential PET-MAD-S 1.6 cooled 6 melts of about 101 atoms (starting temperature 3200 to 3700 K) at 71 to 250 K/ps, with its pressure corrected to DFT's, to 45% of their starting temperature, and then to 300 K in a few ps. r²SCAN+rVV10 then relaxed each glass's atoms and volume at 0 K. Springs kept the hot anions from pairing. So fast a quench leaves more disorder than a real glass has, and the composition may really crystallise or unmix. VASP then calculated the cells in r²SCAN+rVV10 at one k-point, without spin. A cell counts as relaxed if no force is over 0.15 eV/Å. A learned potential proposes how the ions follow a strain or a field, and directions in which it slides are pinned. That can leave one cell's modulus a fifth too high. The moduli are Voigt's averages, an upper bound. Neighbours are counted within 1.32 times the cation's usual distance to its three nearest anions, and their means are over the cations. The mean bond length averages each kind of bond's median. The formation energy is from the elements' crystals and molecules, whose runs had their own cutoff and k-meshes, with no correction. The electrons' responses are plain r²SCAN's. ε∞ is from our DFT code, by perturbation theory on a 3×3×3 mesh, with the cells as VASP had relaxed them. The ions' part of κ is VASP's, with Born charges from a finite field at one k-point. The spectrum is VASP's, of independent electrons on a 3×3×3 mesh, with the empty bands raised by HSE06's shift. Tauc's line is fitted where α is 30,000 to 200,000 per cm, and no gap is given where it ends well below the cells' lowest transitions. The index is at 633 nm, from our DFT code's ε∞, with that spectrum's dispersion.", "check_against_measurements": {"summary": "Against measurements on dense films and bulk glasses of oxides and oxynitrides, this method's mean error, and its root-mean-square error in a change, were: density 1% low and 5% (45 cases); Young's modulus 18% low and 21% (29 cases); index 1% high and 3% (34 cases); dielectric constant κ 3% low and 37% (76 cases); Tauc gap 13% low and 23% (31 cases, and 1 with no value). Over amorphous materials of all sorts, they were 1% high and 2% for 50 bond lengths, and 1% high and 13% for 53 coordination numbers. No formation energy or thermal conductivity was compared. Those cases had ε∞ from VASP's finite field at one k-point, so the index and κ with our DFT code's ε∞ haven't been compared with measurements.", "properties": {"density": {"bar": "met", "least_change_taken_as_resolved": "12%"}, "Young's modulus": {"bar": "missed, with an error in a change of 21% (23% among films), against a bar of 11% and 64% for predicting no change", "least_change_taken_as_resolved": "26%"}, "refractive index": {"bar": "missed, with an error in a change of 4.1% among films, against a bar of 3.5% and 19% for predicting no change", "least_change_taken_as_resolved": "7%"}, "dielectric constant κ": {"bar": "missed, with an error in a change of 37% (45% among films), against a bar of 15% and 90% for predicting no change", "least_change_taken_as_resolved": "57%"}, "mean bond length": {"bar": "missed, with an error in a change of 2.7% among films, against a bar of 2% and 22% for predicting no change", "least_change_taken_as_resolved": "4%"}, "mean coordination number": {"bar": "missed, with an error in a change of 13% (15% among films), against a bar of 10% and 69% for predicting no change", "least_change_taken_as_resolved": "17%"}}}, "caution": "Some of these results are doubtful; see the notes after them.", "density_g_per_cm3": {"mean": 6.866, "standard_error": 0.032, "cells": 5}, "youngs_modulus_gpa": {"mean": 116.43, "standard_error": 5.175, "cells": 5}, "refractive_index": {"mean": 2.201, "standard_error": 0.006, "cells": 3}, "static_dielectric_constant": {"mean": 17.721, "standard_error": 1.245, "cells": 3}, "mean_coordination": {"mean": 5.72, "standard_error": 0.029, "cells": 5}, "mean_bond_length_angstrom": {"mean": 2.165, "standard_error": 0.003, "cells": 5}, "formation_energy_ev_per_atom": {"mean": -1.895, "standard_error": 0.006, "cells": 5}, "reuss_lower_bound_on_youngs_modulus_gpa": 105.918, "neighbours": {"In": {"O": {"number": 5.689, "median_distance_angstrom": 2.167}}, "O": {"In": {"number": 3.544, "median_distance_angstrom": 2.167}, "Zr": {"number": 0.207, "median_distance_angstrom": 2.142}}, "Zr": {"O": {"number": 6.3, "median_distance_angstrom": 2.142}}}, "notes_on_the_results": {"remarks": ["1 of the 6 melts showed Bragg peaks at first, and ended amorphous only when cooled again, faster.", "1 of the 6 melts ended with crystallites or stacked layers, and is left out.", "HSE06's highest filled and lowest empty levels at Γ, which may be a defect's, lie 2.28, 2.11, 2.26 eV apart in the cells. It puts the six levels on each side of the gap 1.05 eV further apart, on average, than r²SCAN does.", "No Tauc gap is given, since the fitted line ends below the cells' lowest transitions.", "The cells' own indices are 2.201, 2.212, 2.190, and those cells' mean density is 6.886 g/cm³."]}, "run_times": ["r²SCAN response to a field in our DFT code, 3 runs (101 atoms): 28 to 32 s each on one H100."]}